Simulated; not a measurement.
{"series": "Cd through openings in monolayer 1T-PtS₂", "what_changes": "the opening", "about": "These values are gathered from the members' own records, and the series may have further members that aren't given here. A pair of members is compared in the methods that have both. The methods disagree on it if two put it in opposite orders, each by more than any stated margin, and it's otherwise too close to tell if one is within that margin. Signs are counted likewise. A percentage is null where the mean size is within the margin. Agreement between methods doesn't show that they're right.", "quantities": [{"quantity": "the barrier for one neutral atom to pass through, from where it lands on the upper face (0 where it falls into the opening; a low one can hide a deep trap, as it leaves out the energy to get away), in eV", "methods_and_checks": ["Plane-wave PAW DFT in our DFT code, on a neutral, free-standing sheet. r²SCAN+rVV10 (in TaS₂ and NbS₂, rev-vdW-DF2) relaxed the minima and paths, which the learned potential PET-MAD-S 1.6 proposed, and the other functionals are single points at its structures. The barriers are unchecked, as we found no measured one for a metal's passage through a known opening. Against related measurements, mostly on supported sheets or bulk crystals, r²SCAN+rVV10 missed two of our marks. Taking a top under the free atom's energy plus 0.3 eV as passable, it gave 4 of 5 reported outcomes (3 of them inferred with DFT's help), but not the only one that was blocked, Au at bilayer silica. For K on graphene it gave a binding 46% (0.46 eV) stronger, and a height just over 7% lower, than those on graphite, against marks of 25% and 7%. It met our marks on 6 bond lengths in graphene's holes (1.2% off on average; 4 are EXAFS fits of N-doped carbon powders) and on adatoms' sites and magnetism (5 of 6 right, but not Co's site). The search can miss a lower path or minimum. A second one, with other random starts and twice the effort, moved 5 of 58 random cases' barriers by over 0.1 eV: one down by 0.4 eV (53%), and four up by 8 to 14%. Another learned potential led DFT to a barrier over 0.1 eV lower in 2 of 27 (by 4 to 5%), and to such a deeper minimum in 1 of 28 (by 7% of its binding). Cells about twice as large moved 10 barriers by 0.05 eV on average (1.5% of their mean, but 45% of the smallest), and their binding energies by up to 7%, though the cases that depend most on the k-mesh weren't among them. In 4 cases VASP, on the same structures, differed by up to 0.02 eV in the barrier (at most 8%) and up to 0.13 eV in the binding energy (29% of that one)."], "members": [{"member": "no defect", "note": "The highest hop stays outside the sheet, on one face, so the crossing itself is easier than the barrier. The finer k-mesh moved r²SCAN+rVV10's binding energy from 0.55 to 0.31 eV, so it probably depends on the cell's size too.", "r²SCAN+rVV10": 2.95, "HSE06+rVV10": 3.32, "rev-vdW-DF2": 2.93, "RPBE": 2.84}, {"member": "one S vacancy in the upper face", "note": "In r²SCAN+rVV10 the cell's moment is 2 μB at the upper landing and 0 at the top, so the barrier assumes that the spin changes freely on the way.", "r²SCAN+rVV10": 2.2, "HSE06+rVV10": 2.47, "rev-vdW-DF2": 1.93, "RPBE": 2.02}, {"member": "two S vacancies, one in each face and as close as they can be", "note": "In r²SCAN+rVV10 the cell's moment is 2 μB at the upper landing and 0 at the top, so the barrier assumes that the spin changes freely on the way. ", "r²SCAN+rVV10": 1.31, "HSE06+rVV10": 1.49, "rev-vdW-DF2": 1.19, "RPBE": 1.23}], "agreement": {"margin": 0.1, "all methods": {"on_each_member's_sign": {"agree": 3, "disagree": 0}, "on_each_pair's_order": {"agree": 3, "disagree": 0}}, "HSE06+rVV10 against r²SCAN+rVV10": {"on_each_member's_sign": {"agree": 3, "disagree": 0}, "on_each_pair's_order": {"agree": 3, "disagree": 0}, "mean_difference": 0.273, "mean_absolute_difference_as_percent_of_the_mean_size": 12.7, "mean_absolute_difference_in_changes_between_members_as_percent_of_their_mean_size": 11.6}, "rev-vdW-DF2 against r²SCAN+rVV10": {"on_each_member's_sign": {"agree": 3, "disagree": 0}, "on_each_pair's_order": {"agree": 3, "disagree": 0}, "mean_difference": -0.137, "mean_absolute_difference_as_percent_of_the_mean_size": 6.3, "mean_absolute_difference_in_changes_between_members_as_percent_of_their_mean_size": 15.2}, "RPBE against r²SCAN+rVV10": {"on_each_member's_sign": {"agree": 3, "disagree": 0}, "on_each_pair's_order": {"agree": 3, "disagree": 0}, "mean_difference": -0.123, "mean_absolute_difference_as_percent_of_the_mean_size": 5.7, "mean_absolute_difference_in_changes_between_members_as_percent_of_their_mean_size": 6.1}}}, {"quantity": "the atom's binding energy in the deepest minimum that was found at the opening with the sheet's atoms in their places, from the free atom (positive where it binds), in eV", "methods_and_checks": ["Plane-wave PAW DFT in our DFT code, on a neutral, free-standing sheet. r²SCAN+rVV10 (in TaS₂ and NbS₂, rev-vdW-DF2) relaxed the minima and paths, which the learned potential PET-MAD-S 1.6 proposed, and the other functionals are single points at its structures. The barriers are unchecked, as we found no measured one for a metal's passage through a known opening. Against related measurements, mostly on supported sheets or bulk crystals, r²SCAN+rVV10 missed two of our marks. Taking a top under the free atom's energy plus 0.3 eV as passable, it gave 4 of 5 reported outcomes (3 of them inferred with DFT's help), but not the only one that was blocked, Au at bilayer silica. For K on graphene it gave a binding 46% (0.46 eV) stronger, and a height just over 7% lower, than those on graphite, against marks of 25% and 7%. It met our marks on 6 bond lengths in graphene's holes (1.2% off on average; 4 are EXAFS fits of N-doped carbon powders) and on adatoms' sites and magnetism (5 of 6 right, but not Co's site). The search can miss a lower path or minimum. A second one, with other random starts and twice the effort, moved 5 of 58 random cases' barriers by over 0.1 eV: one down by 0.4 eV (53%), and four up by 8 to 14%. Another learned potential led DFT to a barrier over 0.1 eV lower in 2 of 27 (by 4 to 5%), and to such a deeper minimum in 1 of 28 (by 7% of its binding). Cells about twice as large moved 10 barriers by 0.05 eV on average (1.5% of their mean, but 45% of the smallest), and their binding energies by up to 7%, though the cases that depend most on the k-mesh weren't among them. In 4 cases VASP, on the same structures, differed by up to 0.02 eV in the barrier (at most 8%) and up to 0.13 eV in the binding energy (29% of that one)."], "members": [{"member": "no defect", "note": "The finer k-mesh moved r²SCAN+rVV10's binding energy from 0.55 to 0.31 eV, so it probably depends on the cell's size too.", "r²SCAN+rVV10": 0.31, "HSE06+rVV10": 0.22, "rev-vdW-DF2": 0.11, "RPBE": -0.38}, {"member": "one S vacancy in the upper face", "r²SCAN+rVV10": 1.22, "HSE06+rVV10": 1.35, "rev-vdW-DF2": 0.51, "RPBE": -0.2}, {"member": "two S vacancies, one in each face and as close as they can be", "r²SCAN+rVV10": 1.5, "HSE06+rVV10": 1.61, "rev-vdW-DF2": 0.89, "RPBE": 0.24}], "agreement": {"margin": 0.1, "all methods": {"on_each_member's_sign": {"agree": 1, "disagree": 2}, "on_each_pair's_order": {"agree": 3, "disagree": 0}}, "HSE06+rVV10 against r²SCAN+rVV10": {"on_each_member's_sign": {"agree": 3, "disagree": 0}, "on_each_pair's_order": {"agree": 3, "disagree": 0}, "mean_difference": 0.05, "mean_absolute_difference_as_percent_of_the_mean_size": 10.9, "mean_absolute_difference_in_changes_between_members_as_percent_of_their_mean_size": 18.5}, "rev-vdW-DF2 against r²SCAN+rVV10": {"on_each_member's_sign": {"agree": 3, "disagree": 0}, "on_each_pair's_order": {"agree": 3, "disagree": 0}, "mean_difference": -0.507, "mean_absolute_difference_as_percent_of_the_mean_size": 50.2, "mean_absolute_difference_in_changes_between_members_as_percent_of_their_mean_size": 42.9}, "RPBE against r²SCAN+rVV10": {"on_each_member's_sign": {"agree": 1, "disagree": 2}, "on_each_pair's_order": {"agree": 3, "disagree": 0}, "mean_difference": -1.12, "mean_absolute_difference_as_percent_of_the_mean_size": 111.2, "mean_absolute_difference_in_changes_between_members_as_percent_of_their_mean_size": 61.3}}}]}